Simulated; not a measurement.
{"material": "amorphous Si₆₉Sr₃₁ oxide", "family": "silicate glasses and oxynitrides", "design": {"base": "Si", "second": "Sr", "second_percent": 31, "third": null, "third_percent": 0, "fourth": null, "fourth_percent": 0, "nitrogen": 0}, "nominal_atomic_percent": {"O": 62.83, "Si": 25.65, "Sr": 11.52}, "method": "One cell of this glass, which learned potentials quenched from the melt and DFT then relaxed. One cell's values scatter about the glass's. Springs kept the hot anions from pairing. So fast a quench leaves more disorder than a real glass has, and the composition may really crystallise or unmix. VASP then calculated the cells in r²SCAN+rVV10 at one k-point, without spin. A cell counts as relaxed if no force is over 0.15 eV/Å. A learned potential proposes how the ions follow a strain or a field, and directions in which it slides are pinned. That can leave one cell's modulus a fifth too high. The moduli are Voigt's averages, an upper bound. Neighbours are counted within 1.32 times the cation's usual distance to its three nearest anions, and their means are over the cations. The mean bond length averages each kind of bond's median. The formation energy is from the elements' crystals and molecules, whose runs had their own cutoff and k-meshes, with no correction. The electrons' responses are plain r²SCAN's. The spectrum is of independent electrons on a finer mesh, with the empty bands raised by HSE06's shift. Tauc's line is fitted where α is 30,000 to 200,000 per cm, and no gap is given where it ends well below the cells' lowest transitions. The index is at 633 nm, from ε∞ in a finite field, with that spectrum's dispersion.", "check_against_measurements": {"summary": "Against measurements on dense films and bulk glasses of oxides and oxynitrides, this method's mean error, and its root-mean-square error in a change, were: density 1% low and 5% (45 cases); Young's modulus 18% low and 21% (29 cases); index 1% high and 3% (34 cases); dielectric constant κ 3% low and 37% (76 cases); Tauc gap 13% low and 23% (31 cases, and 1 with no value). Over amorphous materials of all sorts, they were 1% high and 2% for 50 bond lengths, and 1% high and 13% for 53 coordination numbers. No formation energy or thermal conductivity was compared.", "properties": {"density": {"bar": "met", "least_change_taken_as_resolved": "12%"}, "Young's modulus": {"bar": "missed, with an error in a change of 21% (23% among films), against a bar of 11% and 64% for predicting no change", "least_change_taken_as_resolved": "26%"}, "refractive index": {"bar": "missed, with an error in a change of 4.1% among films, against a bar of 3.5% and 19% for predicting no change", "least_change_taken_as_resolved": "7%"}, "dielectric constant κ": {"bar": "missed, with an error in a change of 37% (45% among films), against a bar of 15% and 90% for predicting no change", "least_change_taken_as_resolved": "57%"}, "Tauc gap": {"bar": "missed, with an error in a change of 23%, against a bar of 9% and 39% for predicting no change", "least_change_taken_as_resolved": "26%"}, "mean bond length": {"bar": "missed, with an error in a change of 2.7% among films, against a bar of 2% and 22% for predicting no change", "least_change_taken_as_resolved": "4%"}, "mean coordination number": {"bar": "missed, with an error in a change of 13% (15% among films), against a bar of 10% and 69% for predicting no change", "least_change_taken_as_resolved": "17%"}}}, "atoms_in_the_cell": {"O": 64, "Si": 26, "Sr": 12}, "density_g_per_cm3": 3.05, "youngs_modulus_gpa": 58.643, "mean_coordination": 4.895, "mean_bond_length_angstrom": 2.065, "formation_energy_ev_per_atom": -3.129, "bulk_modulus_gpa": 45.728, "shear_modulus_gpa": 22.796, "failures": [], "structure_from_the_learned_potential": {"cubic_cell_side_angstrom": 11.583, "positions_angstrom": {"O": [[0.7, 1.265, 10.747], [1.13, 6.253, 3.948], [6.05, 1.351, 8.495], [9.107, 7.632, 0.121], [8.189, 3.447, 0.576], [4.538, 8.221, 7.143], [0.158, 9.366, 1.986], [2.916, 7.489, 2.507], [10.349, 4.693, 1.74], [2.176, 8.897, 8.753], [2.349, 2.336, 3.949], [1.017, 10.103, 6.812], [4.977, 10.854, 2.281], [8.256, 3.822, 3.125], [1.82, 11.449, 4.715], [10.748, 6.635, 6.219], [7.877, 1.554, 10.392], [6.698, 8.094, 1.311], [7.875, 5.814, 1.48], [7.13, 7.342, 5.241], [8.657, 5.676, 9.924], [6.389, 8.033, 10.302], [8.82, 8.114, 2.732], [5.294, 5.762, 6.397], [4.651, 9.383, 0.129], [0.498, 4.375, 6.585], [8.469, 2.203, 5.17], [10.111, 2.826, 10.534], [8.292, 11.301, 4.322], [3.562, 10.703, 7.278], [9.883, 8.007, 9.249], [1.321, 1.848, 6.386], [6.041, 10.38, 7.628], [7.503, 3.655, 8.782], [4.26, 0.426, 0.047], [6.38, 0.82, 5.929], [3.567, 7.024, 4.932], [0.913, 3.799, 10.885], [4.963, 10.003, 5.164], [2.544, 3.641, 8.096], [1.687, 8.745, 4.598], [7.435, 4.632, 5.492], [5.639, 2.906, 10.553], [11.119, 6.168, 10.639], [4.046, 6.493, 0.289], [1.944, 8.186, 0.191], [1.843, 11.473, 9.014], [7.152, 10.346, 11.558], [2.49, 10.473, 1.305], [11.358, 1.529, 4.237], [11.029, 10.14, 4.832], [7.544, 6.073, 7.613], [0.534, 10.256, 11.101], [1.585, 5.742, 0.809], [9.731, 4.598, 7.671], [9.307, 1.045, 0.932], [10.78, 11.297, 9.053], [8.278, 0.096, 7.723], [1.806, 5.813, 9.589], [10.022, 4.349, 5.008], [2.86, 6.209, 7.328], [0.201, 2.639, 8.564], [4.385, 5.279, 9.289], [6.441, 1.498, 3.446]], "Si": [[1.288, 1.459, 4.728], [0.056, 2.629, 10.181], [2.293, 7.33, 3.992], [7.407, 1.029, 4.614], [1.229, 9.545, 0.831], [10.603, 5.076, 6.364], [6.887, 6.057, 6.1], [8.793, 4.464, 1.739], [0.472, 11.4, 9.975], [1.158, 3.129, 7.358], [8.51, 3.761, 4.696], [1.002, 10.098, 5.157], [2.173, 10.258, 7.971], [4.095, 6.811, 6.419], [6.273, 9.01, 11.564], [0.923, 5.42, 10.944], [4.821, 9.787, 6.708], [2.997, 5.166, 8.597], [9.666, 6.91, 10.369], [2.722, 6.971, 0.989], [8.197, 7.429, 1.461], [8.364, 4.993, 8.462], [6.766, 2.418, 9.544], [6.743, 0.271, 7.421], [4.068, 10.699, 0.963], [8.972, 2.17, 11.467]], "Sr": [[6.714, 9.151, 3.744], [8.666, 10.154, 9.659], [6.057, 5.409, 11.071], [4.023, 7.866, 9.804], [4.281, 0.577, 4.17], [0.343, 7.56, 8.109], [3.692, 1.618, 9.769], [0.603, 4.09, 3.096], [10.747, 7.769, 3.963], [10.226, 0.422, 6.468], [6.507, 0.911, 1.074], [10.27, 11.297, 2.717]]}}, "structure_relaxed_by_dft": {"cubic_cell_side_angstrom": 11.517, "positions_angstrom": {"O": [[0.56, 1.186, 10.777], [1.141, 6.159, 3.917], [5.965, 1.388, 8.46], [9.11, 7.637, 0.08], [8.126, 3.584, 0.552], [4.52, 8.181, 7.106], [0.174, 9.187, 2.02], [2.919, 7.466, 2.5], [10.33, 4.765, 1.723], [2.162, 8.82, 8.721], [2.265, 2.271, 3.859], [0.962, 10.041, 6.798], [4.957, 10.743, 2.27], [8.261, 3.82, 3.107], [1.768, 11.334, 4.683], [10.65, 6.566, 6.159], [7.808, 1.629, 10.359], [6.663, 8.106, 1.23], [7.892, 5.918, 1.591], [7.184, 7.309, 5.146], [8.634, 5.643, 9.896], [6.415, 8.099, 10.147], [8.798, 8.359, 2.629], [5.342, 5.746, 6.343], [4.626, 9.392, 0.047], [0.55, 4.388, 6.652], [8.404, 2.146, 5.132], [10.038, 2.89, 10.469], [8.087, 11.207, 4.222], [3.503, 10.664, 7.28], [9.917, 7.895, 9.132], [1.301, 1.832, 6.325], [5.981, 10.351, 7.597], [7.392, 3.696, 8.729], [4.185, 0.486, 0.113], [6.265, 0.858, 5.89], [3.576, 6.964, 4.892], [0.961, 3.706, 10.885], [4.869, 9.966, 5.135], [2.617, 3.563, 8.047], [1.651, 8.637, 4.629], [7.488, 4.609, 5.491], [5.556, 2.916, 10.54], [11.111, 6.084, 10.609], [4.109, 6.488, 0.301], [1.948, 8.095, 0.166], [1.762, 11.393, 9.02], [7.145, 10.373, 11.437], [2.452, 10.38, 1.298], [11.206, 1.427, 4.223], [10.901, 10.013, 4.81], [7.577, 6.115, 7.566], [0.452, 10.12, 11.071], [1.668, 5.654, 0.829], [9.689, 4.528, 7.652], [9.219, 1.186, 1.011], [10.635, 11.173, 9.004], [8.197, 0.148, 7.661], [1.859, 5.702, 9.549], [10.051, 4.216, 5.002], [2.893, 6.138, 7.285], [0.269, 2.57, 8.559], [4.455, 5.258, 9.224], [6.323, 1.584, 3.42]], "Si": [[1.213, 1.403, 4.672], [0.045, 2.582, 10.166], [2.282, 7.26, 3.973], [7.286, 1.04, 4.562], [1.204, 9.423, 0.84], [10.568, 5.005, 6.344], [6.934, 6.051, 6.05], [8.773, 4.535, 1.75], [0.373, 11.276, 9.958], [1.197, 3.084, 7.338], [8.518, 3.701, 4.676], [0.941, 9.994, 5.14], [2.112, 10.195, 7.962], [4.117, 6.763, 6.374], [6.252, 9.045, 11.434], [0.979, 5.332, 10.906], [4.754, 9.759, 6.683], [3.06, 5.093, 8.551], [9.686, 6.853, 10.302], [2.761, 6.924, 0.988], [8.192, 7.53, 1.425], [8.329, 4.988, 8.423], [6.68, 2.455, 9.509], [6.657, 0.321, 7.379], [4.021, 10.645, 0.96], [8.896, 2.261, 11.425]], "Sr": [[6.599, 9.133, 3.687], [8.52, 9.925, 9.432], [6.092, 5.371, 11.05], [4.039, 7.807, 9.718], [4.196, 0.585, 4.117], [0.426, 7.414, 8.0], [3.62, 1.612, 9.739], [0.685, 4.036, 2.949], [10.63, 7.641, 3.921], [10.17, 0.402, 6.463], [6.454, 0.955, 1.075], [10.07, 11.069, 2.668]]}}, "run_times": ["melt and quench on the learned potential PET-MAD-S 1.6 (with VASP's single points, to correct its pressure), 6 runs (100 to 102 atoms): 5,962 to 6,196 s each on 4 vCPUs (AMD EPYC).", "r²SCAN+rVV10 relaxation in VASP, 6 runs (100 to 102 atoms): 303 to 1,283 s each on 16 vCPUs (AMD EPYC, Intel Xeon).", "r²SCAN response to a field in VASP, 4 runs (100 to 102 atoms): 1,185 to 3,028 s each on 16 vCPUs (AMD EPYC, Intel Xeon).", "r²SCAN+rVV10 force constants in VASP, 4 runs (100 to 102 atoms): 471 to 760 s each on 16 vCPUs (AMD EPYC).", "r²SCAN+rVV10 elastic constants in VASP, 6 runs (100 to 102 atoms): 762 to 1,230 s each on 16 vCPUs (AMD EPYC, Intel Xeon).", "HSE06 levels in VASP, 4 runs (100 to 102 atoms): 155 to 210 s each on 16 vCPUs (AMD EPYC).", "r²SCAN optical spectrum in VASP, 4 runs (100 to 102 atoms): 472 to 1,194 s each on 16 vCPUs (AMD EPYC, Intel Xeon).", "r²SCAN response to a field in VASP (again, by damped steps, as the Born charges had missed their sum rule), 3 runs (100 to 102 atoms): 1,812 to 3,023 s each on 16 vCPUs (AMD EPYC)."]}